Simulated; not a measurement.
{"formula": "Ni3Pt4Sn", "space_group": "I4/mmm", "property": "surface energy and work function", "of": {"face": "(1 1 4)", "termination": "Ni3Pt4Sn, with Ni3Pt4Sn at 2.21 Å beneath it as cut"}, "method": {"name": "r²SCAN on a slab", "program": "dft", "known_error": "In our r²SCAN tests on four faces of Fe and Ni, work functions were 0.25 to 1.0 eV too low, and Fe's mean surface energy matched measurement; other magnets' are untested."}, "notes": ["The slab was started in the crystal's magnetic order, and no other was tried at the face.", "The surface stress is rough: in our test on one face of a metal, it went from 0.8 to 1.9 N/m with the mesh and the thickness.", "The moments are sizes, for each element's outermost atoms, however deep those lie. Each is within a sphere whose radius is about 0.4 of its atom's shortest bond, so a change in that bond at the face changes the value by that alone.", "The slab is bare and stoichiometric. A learned potential (PET-OMat) chose its cut and starting positions, from which r²SCAN relaxed it. A reconstruction may have been missed, and no other thickness was tried.", "The values leave out spin–orbit coupling.", "The remaining notes are on the crystal's structure and ground state.", "r²SCAN can give a metal moments that are too large, or that the real one lacks, and can choose the wrong order."], "structure": {"cell": {"a": 3.931, "c": 14.657}, "sites": [["Ni", "2a", 0, 0, 0], ["Ni", "4e", 0, 0, 0.2483], ["Pt", "8g", 0, 0.5, 0.1325], ["Sn", "2b", 0, 0, 0.5]], "relaxed_in": "r²SCAN", "starting_structure": "a calculated one from the Alexandria database", "slab": {"atoms": 40, "thickness_A": 11.1, "surface_cell": {"a": 5.56, "b": 9.61, "gamma": 73.2}}}, "values": {"surface_energy_J_per_m2": 1.52, "work_function_eV": 4.91, "tensile_surface_stress_averaged_over_directions_N_per_m": 3.0, "outer_atoms_move_out_from_slab_middle_A": {"Pt": -0.06, "Ni": -0.05, "Sn": 0.21}, "moment_within_spheres_of_topmost_atoms_μB": {"Ni": {"least": 0.73, "greatest": 1.14}}, "their_moment_within_spheres_in_the_crystal_μB": {"Ni": {"least": 0.63, "greatest": 0.98}}}, "ground_state": {"method": "r²SCAN", "program": "dft", "energy_above_hull_meV_per_atom": 27, "magnetic_order": "ferromagnetic"}, "notes_on_the_results": {"notes": ["The cut breaks 23.5 Ni–Pt (2.60 to 2.76 Å), 7.8 Pt–Pt (2.78 Å), 7.8 Pt–Sn (2.76 Å), 3.9 Ni–Ni (2.78 Å) and 3.9 Ni–Sn (2.78 Å) bonds per nm², for the two new faces together."]}, "run_times": {"this_property": ["The learned potential PET-OMat, first guess at the structure, which DFT may not use (8 atoms): 9 s on 4 vCPUs (AMD EPYC).", "The learned potential PET-OMat, screening and relaxations of candidate slabs, 3 runs (at most 96 atoms): from 26 s (1 face) to 3.8 min (14 faces) on 16 vCPUs, summing to 5.0 min.", "r²SCAN relaxation in a fixed cell, 5 runs (spin-polarised, cell with vacuum): from 86 s (32 atoms, 49 k-points, 4 steps) to 13 min (24 atoms, 50 k-points, 6 steps) on 16 vCPUs (Intel Xeon), summing to 33 min.", "r²SCAN single point, 9 runs (spin-polarised): from 3.8 min (32 atoms, 100 k-points, cell with vacuum) to 13 min (48 atoms, 49 k-points, cell with vacuum) on 16 vCPUs (Intel Xeon), summing to 62 min.", "Together these used 27 vCPU-hours.", "These runs were for 5 cuts of its faces together."]}}